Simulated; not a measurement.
{"formula": "Nb3Al2N", "space_group": "P4_132", "property": "plasma frequency and Fermi velocity", "method": {"name": "r²SCAN", "program": "The DFT code and BoltzTraP2 26.3.1", "known_error": "In our tests on 28 metals, its plasma frequencies missed the measured ones by 13% in the median and were mostly too high, most of all in the magnets Fe and FeSn, at 1.7 and 2.6 times the measured."}, "notes": ["BoltzTraP2 interpolated the bands from 408 irreducible k-points. The sums over the Fermi surface are at 300 K, without spin–orbit coupling. The plasma frequency is Drude's, unscreened. All electrons are taken to have one mean free path λ, which isn't calculated. Correlations that make electrons heavier are left out."], "values": {"plasma_frequency_eV": 1.84, "rms_fermi_velocity_1e5_m_per_s": 2.39, "resistivity_times_mean_free_path_1e-16_ohm_m2": 38.0}, "structure": {"cell": {"a": 7.036}, "sites": [["Nb", "12d", 0.125, 0.2051, 0.4551], ["Al", "8c", 0.0716, 0.0716, 0.0716], ["N", "4a", 0.375, 0.375, 0.375]], "relaxed_in": "r²SCAN", "starting_structure": "a calculated one from the Materials Project"}, "ground_state": {"method": "r²SCAN", "program": "dft", "energy_above_hull_meV_per_atom": 0, "magnetic_order": "none"}, "run_times": {"this_property": ["r²SCAN single point with band energies, 9 runs (24 atoms, 128 k-points): from 11 s (bands at 19 k-points) to 99 s (bands at 320 k-points) on 16 vCPUs, summing to 7.4 min.", "BoltzTraP2, band interpolation and Boltzmann transport, 5 runs (24 atoms, 8 bands): from 3 s (19 irreducible k-points) to 9 s (408 irreducible k-points) on 4 vCPUs (Intel Xeon), summing to 23 s.", "Together these used 2.0 vCPU-hours."]}}